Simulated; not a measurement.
{"formula": "CaBr2·6H2O", "space_group": "P321", "property": "band gap under pressure", "method": {"name": "r²SCAN+rVV10, from cells of slightly less and more volume with the shape and atoms relaxed, at 0 K", "program": "dft", "known_error": "In our tests of r²SCAN on nine mostly stiff crystals without moments, the gap's dE/d ln V was on average 1.0 eV from the measured one and its dE/dP 7 meV per GPa, though a soft crystal's error per GPa can be many times that."}, "notes": ["Its molecules, chains or layers are only weakly bound to one another, so the modulus, and any slope per GPa, is rough.", "The remaining notes are on the crystal's structure and ground state.", "The gap in r²SCAN+rVV10 is typically 20 to 30% too narrow, by our tests."], "values": {"gap_slope_with_pressure_meV_per_GPa": 93.2, "gap_slope_with_log_volume_eV": -2.37, "least_direct_gap_slope_with_log_volume_eV": -2.37, "hydrostatic_bulk_modulus_GPa": 25.4}, "structure": {"cell": {"a": 8.053, "c": 3.903}, "sites": [["Ca", "1a", 0, 0, 0], ["O", "3e", 0.3015, 0, 0], ["O", "3f", 0.7952, 0, 0.5], ["H", "6g", 0.0968, 0.4229, 0.0984], ["H", "6g", 0.1097, 0.7759, 0.5286], ["Br", "2d", "1/3", "2/3", 0.4447]], "relaxed_in": "r²SCAN+rVV10", "starting_structure": "a measured one from the Crystallography Open Database"}, "ground_state": {"method": "r²SCAN+rVV10", "program": "dft", "energy_above_hull_meV_per_atom": 0, "band_gap_eV": 4.54, "magnetic_order": "none"}, "notes_on_the_results": {"notes": ["With 2% less and more volume (steps of 0.02 in ln V), and the shape and atoms relaxed, the pressure changes by +0.53 and −0.48 GPa, which is a bulk modulus of 25.4 GPa. Each 1% of volume changes a by 0.26% and c by 0.49%.", "The r²SCAN+rVV10 gap changes by +47 meV when squeezed and by −47 meV when stretched, so dE/d ln V is −2.37 eV and dE/dP is 93.2 meV per GPa.", "The gap stays direct, so the least direct gap has nearly the same slope.", "The remaining notes are on the crystal's structure and ground state.", "Its volume ends 5% smaller than in the measured structure from which it began. The calculation leaves out thermal and zero-point expansion."]}, "run_times": {"this_property": ["r²SCAN+rVV10 relaxation in a fixed cell, 5 runs (21 atoms, 250 k-points): from 9 s (2 steps) to 16 s (5 steps) on 16 vCPUs (AMD EPYC), summing to 62 s.", "r²SCAN+rVV10 single point with band energies, 2 runs (21 atoms, 45 k-points, bands at 33 k-points): 8 s each on 16 vCPUs (AMD EPYC).", "r²SCAN+rVV10 single point with band energies (21 atoms, 45 k-points, bands at 20 k-points): 13 s on 4 vCPUs (AMD EPYC).", "Together these used 22 vCPU-minutes."]}}